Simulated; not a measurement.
{"formula": "Ba2Cu", "space_group": "Pnma", "property": "magnetic moments under pressure", "method": {"name": "r²SCAN+rVV10, from cells of slightly less and more volume with the shape and atoms relaxed, at 0 K", "program": "dft", "known_error": "In our tests of r²SCAN on three strongly magnetic metals, the net moment's fall with pressure was within 12% of the measured one in two of them, but three times too small in YFe₂, and in 29 crystals whose d ln m/d ln V was 1 or more, another meta-GGA found no magnetic order in half, and typically differed by a factor of two in the rest."}, "notes": ["Its molecules, chains or layers are only weakly bound to one another, so the modulus, and any slope per GPa, is rough."], "caution": "Some of these results are doubtful; see the notes after them.", "structure": {"cell": {"a": 7.301, "b": 4.472, "c": 16.119}, "sites": [["Ba", "4c", 0.1592, 0.25, 0.1609], ["Ba", "4c", 0.3297, 0.25, 0.9091], ["Cu", "4c", 0.4305, 0.25, 0.5098]], "relaxed_in": "r²SCAN+rVV10", "starting_structure": "a calculated one from the Alexandria database"}, "values": {"log_moment_slope_with_log_volume": -0.04, "hydrostatic_bulk_modulus_GPa": 9.3}, "ground_state": {"method": "r²SCAN+rVV10", "program": "dft", "energy_above_hull_meV_per_atom": 20, "magnetic_order": "antiferromagnetic"}, "notes_on_the_results": {"notes": ["With 2% less and more volume (steps of 0.02 in ln V), and the shape and atoms relaxed, in the same magnetic order, the pressure changes by +0.19 and −0.18 GPa, which is a bulk modulus of 9.3 GPa. Each 1% of volume changes a by 0.62%, b by 0.11% and c by 0.26%.", "The integral of the spin density's size, which is 0.33 μB per atom, changes by −0.18% when squeezed and by −0.35% when stretched, so d ln m/d ln V is −0.04.", "Its elastic constants didn't settle whether the structure is mechanically stable, and these results are for it with its symmetry kept.", "The remaining notes are on the crystal's structure and ground state.", "Only some starts reach its moments, and DFT often gives such a metal moments that the real one lacks, so this one's may not be real."]}, "run_times": {"this_property": ["r²SCAN+rVV10 relaxation in a fixed cell, 8 runs (12 atoms, 160 k-points, spin-polarised): from 79 s (1 step) to 5.0 min (4 steps) on 16 vCPUs (Intel Xeon), summing to 22 min."]}}